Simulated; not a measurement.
{"material": "amorphous Al₅₉Sc₃₄Hf₇ oxide", "nominal_atomic_percent": {"Al": 23.27, "Hf": 2.76, "O": 60.55, "Sc": 13.41}, "how_its_cells_were_made": "The learned potential PET-MAD-S 1.6 cooled 6 melts of about 100 atoms (starting temperature 3100 to 3600 K) at 68 to 220 K/ps, with its pressure corrected to DFT's, to 45% of their starting temperature, and then to 300 K in a few ps. VASP, in r²SCAN+rVV10 without spin, then relaxed each glass's atoms and volume at 0 K. Springs kept the hot anions from pairing. So fast a quench leaves more disorder than a real glass has, and the composition may really crystallise or unmix.", "cell": "Number 3 of 6. One cell's values scatter about the glass's.", "atoms_in_the_cell": {"Al": 24, "Hf": 2, "O": 61, "Sc": 14}, "structure": {"method": "A learned potential's quench, last relaxed in r²SCAN+rVV10 by our DFT code.", "cubic_cell_side_angstrom": 10.333, "positions_angstrom": {"Al": [[9.94, 4.71, 0.89], [4.49, 9.03, 7.37], [1.83, 10.03, 8.88], [10.15, 4.82, 8.21], [7.32, 6.79, 0.78], [4.72, 0.84, 2.91], [4.53, 6.33, 9.38], [7.32, 9.07, 2.67], [2.23, 5.17, 5.79], [10.06, 0.34, 2.09], [3.67, 3.71, 3.75], [10.31, 7.62, 2.06], [3.45, 1.3, 6.84], [9.42, 8.81, 4.53], [5.65, 8.97, 5.0], [2.41, 8.42, 4.84], [1.65, 6.83, 10.12], [0.68, 2.55, 6.74], [9.65, 2.02, 9.27], [6.88, 6.44, 4.54], [4.55, 3.73, 1.36], [0.62, 3.33, 3.69], [10.07, 5.93, 4.75], [1.75, 0.91, 4.23]], "Hf": [[4.54, 6.83, 2.6], [4.1, 1.49, 9.83]], "O": [[4.64, 7.92, 8.67], [1.96, 1.49, 5.96], [3.77, 4.92, 2.44], [0.68, 1.26, 8.27], [6.16, 9.27, 6.73], [3.59, 2.59, 8.09], [3.06, 5.85, 10.2], [5.76, 2.97, 0.3], [0.69, 9.22, 1.87], [7.33, 3.15, 4.86], [6.24, 5.46, 3.12], [8.71, 7.9, 1.42], [8.35, 0.57, 5.98], [4.38, 5.04, 8.18], [8.21, 5.24, 0.97], [3.11, 0.24, 3.31], [7.24, 9.95, 1.06], [1.02, 6.09, 8.66], [8.45, 0.58, 8.64], [9.55, 3.17, 7.67], [2.41, 0.55, 0.01], [1.14, 4.95, 4.4], [0.28, 1.47, 3.27], [7.19, 7.9, 9.61], [6.78, 3.24, 7.66], [9.32, 8.29, 6.2], [7.58, 8.15, 4.27], [9.89, 5.72, 6.52], [0.97, 9.58, 4.69], [8.46, 5.43, 4.36], [4.04, 8.04, 0.95], [8.84, 9.99, 3.25], [4.69, 0.37, 1.2], [3.85, 9.15, 5.7], [1.59, 4.09, 7.12], [8.35, 2.93, 10.06], [0.4, 3.92, 9.81], [5.94, 10.08, 3.63], [3.25, 3.16, 0.33], [2.88, 7.83, 3.23], [2.27, 2.71, 3.74], [0.56, 6.28, 1.08], [5.25, 7.33, 4.46], [5.04, 1.64, 6.22], [5.84, 5.79, 0.12], [1.28, 9.32, 7.36], [3.51, 0.03, 8.1], [3.79, 4.46, 5.32], [10.03, 2.89, 5.22], [4.79, 2.63, 2.86], [5.83, 0.54, 9.18], [8.45, 5.48, 8.56], [9.64, 0.81, 0.47], [1.73, 8.52, 9.87], [9.9, 3.95, 2.45], [6.27, 7.8, 1.87], [2.07, 6.95, 5.89], [7.72, 2.14, 2.47], [9.47, 8.34, 8.56], [10.21, 7.37, 3.77], [6.91, 5.98, 6.31]], "Sc": [[6.8, 1.01, 7.33], [8.19, 4.23, 6.28], [2.72, 9.42, 1.5], [7.72, 4.14, 2.93], [5.02, 3.71, 6.84], [8.52, 1.63, 4.32], [8.74, 9.29, 10.1], [5.6, 9.05, 0.1], [7.88, 7.24, 7.67], [2.56, 4.2, 9.07], [7.26, 1.57, 0.66], [9.69, 10.06, 7.25], [7.06, 4.28, 9.5], [0.63, 7.5, 7.29]]}}, "density": {"method": "The volume that VASP's r²SCAN+rVV10 gave after the learned potential's quench.", "known_error": "It was 4% from the measured density (root mean square) in 45 oxide glasses and dense films.", "g_per_cm3": 3.93}, "thermal_conductivity": {"method": "Calculated by the harmonic theory of Allen and Feldman, in r²SCAN+rVV10 without spin, by our plane-wave PAW DFT code. That relaxed the cell's atoms again at its volume, to 0.003 eV/Å, and found its force constants by perturbation theory, at 500 eV and Γ. They were interpolated to 4×4×4 wavevectors, with the long-ranged forces of the Born charges. A mode's diffusivity sums its couplings to the others by the heat flux, and we gave that sum's delta function a Gaussian's standard deviation of 1.4 meV, which is four spacings of the lower half of the modes. The modes have Bose–Einstein statistics, and the structure is frozen at every temperature. Anharmonicity, the long free paths of sound waves, any electrons' heat and a film's interfaces are left out.", "known_error": "It usually reads low, and it failed its check on films. For about 55 bulk oxide glasses at room temperature, it gave a median 0.8 of the measured value, and 0.65 to 1.1 for eight in ten. About a quarter of those were measured as diffusivities, which we multiplied by our own heat capacities. For 19 oxide and nitride films the median was 0.8 too, but that range was 0.5 to 1.6, and it predicted the changes between one laboratory's films no better than assuming none. In–Zn and In–Ga–Zn oxides read 0.45 to 0.75, and no oxide of Hf or Zr could be checked. Other temperatures are nearly unchecked, and the cold values can be much lower still, as Si₃N₄'s was at 100 K.", "at_300_k_w_per_m_k": 1.34, "along_x_y_and_z_at_300_k_w_per_m_k": [1.2, 1.48, 1.35], "by_temperature_w_per_m_k": {"100 K": 0.515, "150 K": 0.818, "200 K": 1.05, "250 K": 1.22, "300 K": 1.34, "400 K": 1.5, "500 K": 1.59, "600 K": 1.64}}, "dielectric_response": {"method": "Perturbation theory in r²SCAN+rVV10 by our DFT code, on a shifted 2×2×2 mesh, with the ions' part from the harmonic modes at Γ. One soft mode can dominate that part in a cell.", "known_error": "These weren't themselves checked against measurements. In 356 oxide cells both constants were a median 2% above those of a method in VASP, whose static constant erred by about 25% against measured oxides. That one was 1.6 to 1.8 times too high for five of nine films with much La or Zr, and only 0.4 to 0.6 of the four highest measured constants, those of Nb₂O₅, SrTa₂O₆, LaLuO₃ and a bismuth borate.", "electronic_dielectric_constant": 3.52, "static_dielectric_constant": 14.4, "mean_born_charges_e": {"Al": 2.87, "Hf": 4.54, "O": -2.1, "Sc": 3.58}}, "notes_on_the_results": {"remarks": ["1 of the 6 melts showed Bragg peaks at first, and ended amorphous only when cooled again, faster."]}, "run_times": ["r²SCAN+rVV10 relaxation, perturbation theory with a field and Allen–Feldman sums in our DFT code (101 atoms): 444 s on 16 vCPUs (AMD EPYC)."]}